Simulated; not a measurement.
{"formula": "Y3Mg3PtAu2", "space_group": "P-62m", "property": "relaxed structure and formation energy", "method": {"name": "r²SCAN", "program": "our DFT code", "known_error": "On alloys and other crystals with few anions or none in our tests, it missed measured formation enthalpies by 0.05 eV per atom and volumes by 1.5% on average. Its competing phases and elements may have used any of our builds. Put on one zero, their energies agreed within 0.13 meV per atom in nine of ten, but about one magnetic run in fifty ended in another state."}, "notes": ["A learned potential took the relaxation's first steps, and DFT finished it. No distortion of lower symmetry was looked for, except any that an order of spins or orbitals brings, so the crystal may be unstable against one.", "The values with spin–orbit coupling rest on a further run, with no atom moved. All the others leave it out. In our tests on six compounds, our DFT code and VASP differed by 0.01 eV per atom on average in the coupling's effect on the formation energy.", "The hull is built from a list of measured and predicted phases of these elements, in the same method. Most of those were relaxed by a learned potential and then loosely by DFT, which in a few left the potential's cell as it was.", "In our tests the cohesive energies of 22 transition metals missed by 0.4 eV per atom on average, and a compound carries its elements' errors in proportion.", "The states at the Fermi level are averaged over about 0.1 eV.", "The formation energy is relative to hcp Y (ferromagnetic in r²SCAN, unlike the real metal; the moments lower that metal by about 40 meV per Y atom), hcp Mg, fcc Pt and fcc Au.", "Our list of phases has no other structure of this formula, so none was compared."], "values": {"formation_energy_eV_per_atom": -0.821, "energy_above_hull_meV_per_atom": 10, "cohesive_energy_eV_per_atom": 4.16, "band_gap_eV": 0.0, "states_at_fermi_level_per_eV_per_atom": 0.84, "unenhanced_sommerfeld_coefficient_mJ_per_K2_per_mol_of_atoms": 1.98, "density_g_per_cm3": 7.71, "volume_Å3_per_atom": 22.22, "magnetic_order": "none", "formation_energy_with_spin_orbit_eV_per_atom": -0.838, "band_gap_with_spin_orbit_eV": 0.0, "states_at_fermi_level_with_spin_orbit_per_eV_per_atom": 0.82, "dimensions_of_bonding": 3, "is_polar": false, "nearest_neighbours_Å": {"Mg–Pt": 2.74, "Mg–Au": 2.9, "Y–Pt": 3.03}, "neighbours": {"Y": "1 Pt at 3.03 Å, 4 Au at 3.07 Å and 6 Mg (4 at 3.35 and 2 at 3.36 Å)", "Mg": "2 Pt at 2.74 Å, 2 Au at 2.90 Å, 2 Mg at 3.11 Å and 6 Y (4 at 3.35 and 2 at 3.36 Å)", "Pt": "6 Mg at 2.74 Å and 3 Y at 3.03 Å", "Au": "3 Mg at 2.90 Å and 6 Y at 3.07 Å"}, "shortest_distances_of_other_pairs_Å": {"Y–Y": 3.93}, "lowest_mixture_of_other_formulas": [{"formula": "YMgAu", "space_group": "P-62m", "share_of_atoms": 0.667, "formation_energy_eV_per_atom": -0.738, "structure_is_from": "the Materials Project"}, {"formula": "YMgPt", "space_group": "Pnma", "share_of_atoms": 0.333, "formation_energy_eV_per_atom": -1.016, "structure_is_from": "our own calculations"}], "energy_above_that_mixture_meV_per_atom": 10}, "structure": {"cell": {"a": 7.473, "c": 4.135}, "sites": [["Y", "3f", 0.4048, 0, 0], ["Mg", "3g", 0.7599, 0, 0.5], ["Pt", "1a", 0, 0, 0], ["Au", "2d", "1/3", "2/3", 0.5]], "relaxed_in": "r²SCAN", "before_relaxation": {"source": "a calculated one from the Open Quantum Materials Database", "space_group": "P-62m", "cell": {"a": 7.465, "c": 4.135}, "sites": [["Y", "3f", 0.4048, 0, 0], ["Mg", "3g", 0.7592, 0, 0.5], ["Pt", "1a", 0, 0, 0], ["Au", "2d", "1/3", "2/3", 0.5]]}}, "notes_on_the_results": {"notes": ["No lower state came from starting with parallel or opposed spins."]}, "run_times": {"relaxation_and_ground_state": ["The learned potential PET-MAD, first guess at the structure, which DFT may not use (9 atoms): 10 s on 4 vCPUs (Intel Xeon).", "Our DFT code, r²SCAN single point, 10 runs (9 atoms): from 11 s (250 k-points, light settings) to 28 s (225 k-points, spin-polarised, light settings) on 4 vCPUs (AMD EPYC), summing to 2.9 min.", "Our DFT code, r²SCAN single point, 4 runs (18 atoms, spin-polarised, light settings): from 16 s (5×5×5 k-mesh) to 30 s (162 k-points) on 16 vCPUs (AMD EPYC), summing to 95 s.", "Our DFT code, r²SCAN relaxation (9 atoms, 225 k-points, 6 steps): 32 s on 4 vCPUs (AMD EPYC).", "Our DFT code, r²SCAN relaxation (9 atoms, 588 k-points, 6 steps): 18 s on 16 vCPUs (AMD EPYC).", "Our DFT code, r²SCAN single point with band energies (9 atoms, 270 k-points, bands at 120 k-points): 12 s on 16 vCPUs (AMD EPYC).", "Our DFT code, r²SCAN single point with density of states (9 atoms, 112 k-points, 896-point k-mesh for the density of states): 23 s on 4 vCPUs (AMD EPYC).", "Our DFT code, r²SCAN+SOC single point with density of states (9 atoms, 112 k-points, 896-point k-mesh for the density of states): 29 s on 16 vCPUs (AMD EPYC).", "Together these used 57 vCPU-minutes."]}}